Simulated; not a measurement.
{"formula": "Na2VCl5", "space_group": "C2/m", "property": "relaxed structure and formation energy", "method": {"name": "r²SCAN+U+rVV10 (U = 1 eV on V)", "program": "dft", "known_error": "On oxides and halides with a U in our tests, it missed measured formation enthalpies by 0.03 eV per atom and volumes by 2% on average. Its competing phases and elements may have used any of our builds. Put on one zero, their energies agreed within 0.13 meV per atom in nine of ten, but about one magnetic run in fifty ended in another state."}, "notes": ["The hull is built from a list of measured and predicted phases of these elements, in the same method. Most of those were relaxed by a learned potential and then loosely by DFT, which in a few left the potential's cell as it was.", "The energies of the metals with a U, and of O₂, F₂ and Cl₂, each have a shift that is fitted to measured formation enthalpies.", "A label such as Cl1 counts that element's sites, in the structure's order.", "The formation energy is relative to bcc Na, V's fitted energy and Cl₂'s fitted energy.", "Our list of phases has no other structure of this formula, so none was compared.", "Its gap is called direct or indirect in the zone of the magnetic cell, which is twice as large as the crystal's primitive cell and folds its bands.", "In our tests on five chlorides and bromides, the gap in r²SCAN with a U was up to 1.5 eV too narrow.", "r²SCAN+U+rVV10 can choose the wrong magnetic order, or give one to a crystal that really has none."], "caution": "Some of these results are doubtful; see the notes after them.", "values": {"formation_energy_eV_per_atom": -1.733, "energy_above_hull_meV_per_atom": 62, "band_gap_eV": 1.61, "gap_is_direct": false, "least_direct_gap_eV": 1.64, "density_g_per_cm3": 2.3, "volume_Å3_per_atom": 24.72, "magnetic_order": "antiferromagnetic", "kind_of_order_is_decided_in_this_method": true, "net_moment_μB_per_formula_unit": 0.0, "dimensions_of_bonding": 3, "is_polar": false, "nearest_neighbours_Å": {"V–Cl": 2.34, "Na–Cl": 2.66}, "neighbours": {"Na": "6 Cl at 2.66 to 2.92 Å [NaCl₆ octahedron, angles 72 to 116°]", "V": "6 Cl (2 at 2.34, 2 at 2.36 and 2 at 2.58 Å) [VCl₆ octahedron, uneven bonds]", "Cl1": "2 V at 2.58 Å and 2 Na at 2.83 Å", "Cl2": "1 V at 2.34 Å and 2 Na at 2.72 and 2.75 Å", "Cl3": "1 V at 2.36 Å and 3 Na (2 at 2.66 and 1 at 2.92 Å)"}, "shortest_distances_of_other_pairs_Å": {"Na–V": 3.83}, "lowest_mixture_of_other_formulas": [{"formula": "NaCl", "space_group": "Fm-3m", "share_of_atoms": 0.5, "formation_energy_eV_per_atom": -2.091, "structure_is_from": "the Materials Project"}, {"formula": "VCl3", "space_group": "P-1", "share_of_atoms": 0.5, "formation_energy_eV_per_atom": -1.498, "structure_is_from": "the Materials Project"}], "energy_above_that_mixture_meV_per_atom": 62}, "structure": {"cell": {"a": 11.976, "b": 5.156, "c": 8.062, "beta": 127.39}, "sites": [["Na", "4i", 0.2029, 0, 0.7562], ["V", "2a", 0, 0, 0], ["Cl", "2b", 0, 0.5, 0], ["Cl", "4i", 0.0587, 0, 0.3348], ["Cl", "4i", 0.2415, 0, 0.1501]], "relaxed_in": "r²SCAN+U+rVV10 (U = 1 eV on V)", "before_relaxation": {"source": "a calculated one from the Alexandria database", "space_group": "C2/m", "cell": {"a": 13.279, "b": 4.942, "c": 8.1, "beta": 124.77}, "sites": [["Na", "4i", 0.1868, 0, 0.7463], ["V", "2a", 0, 0, 0], ["Cl", "2b", 0, 0.5, 0], ["Cl", "4i", 0.045, 0, 0.3265], ["Cl", "4i", 0.215, 0, 0.1382]]}}, "notes_on_the_results": {"notes": ["DFT reaches this structure both by itself and after a learned potential has taken the relaxation's first steps. No distortion of lower symmetry was looked for, except any that an order of spins or orbitals brings, so the crystal may be unstable against one.", "Through its 6 Cl, Na shares edges with 3 Na and 3 V, and corners with 3 Na (Na–Cl–Na 152 to 180°) and 1 V. Through its 6 Cl, V shares edges with 6 Na, and corners with 2 Na and 2 V (V–Cl–V 180°).", "Occupations of the d shells' natural orbitals, out of 1 for each spin, with U = 1 eV on V: V, majority 0.99 × 2, 0.36, 0.19, 0.15 and minority 0.26, 0.17, 0.10, 0.07, 0.06.", "The electrons with a U may settle in several states, and this is the lowest that a search found in this cell."]}, "run_times": {"relaxation_and_ground_state": ["The learned potential PET-OMat, first guess at the structure, which DFT may not use (8 atoms): 9 s on 4 vCPUs (AMD EPYC).", "r²SCAN+U+rVV10 single point, 12 runs: from 6 s (8 atoms, 36 k-points, light settings) to 19 s (8 atoms, 45 k-points, spin-polarised) on 4 vCPUs (Intel Xeon), summing to 2.1 min.", "r²SCAN+U+rVV10 single point, 10 runs (spin-polarised): from 4 s to 18 s (both of those: 16 atoms, 48 k-points, light settings) on 16 vCPUs, summing to 93 s.", "r²SCAN+U+rVV10 search for the lowest filling of the orbitals, 3 runs (spin-polarised, light settings): from 21 s (16 atoms, 8 k-points) to 2.6 min (8 atoms, 16 k-points) on 4 vCPUs (Intel Xeon), summing to 5.0 min.", "r²SCAN+U+rVV10 relaxation, 4 runs (8 atoms, spin-polarised): from 6 s (36 k-points, 2 steps) to 17 s (36 k-points, 6 steps) on 16 vCPUs (Intel Xeon), summing to 44 s.", "r²SCAN+U+rVV10 single point with band energies, 2 runs (16 atoms, 96 k-points, spin-polarised): 14 s (bands at 55 k-points) and 48 s (bands at 104 k-points) on 16 vCPUs.", "Together these used 82 vCPU-minutes."]}}